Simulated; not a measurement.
{"title": "H₂ breaking the last Si–O back bond of (*O)SiF₃, on α-cristobalite SiO₂(101) with 4.9 single silanols per nm² (after 2 HF)", "sort": "cleavage of the last back bond", "process": "chemical etching, by neutral molecules or atoms in a vacuum, with no ions, light or solvent", "equation": "(*O)SiF₃ + H₂(g) → *OH + SiHF₃(g)", "notation": "A star marks an atom that is bound to the rest of the solid, a dot a dangling bond, and (g) one molecule or atom in the gas.", "surface": "α-cristobalite SiO₂(101) with 4.9 single silanols per nm². On the reacting Si atom, F took the place of OH. The surface had already been through (*O)₃SiF + HF(g) → (*O)₂SiF₂ + *OH. Then came (*O)₂SiF₂ + HF(g) → (*O)SiF₃ + *OH. Each earlier step gave the lowest such product that a search found, whatever its barrier.", "molecules": ["H₂, hydrogen"], "series": [{"series": "A molecule breaks one of a surface atom's bonds (the proton's relay: none; the surface: α-cristobalite SiO₂(101) with 4.9 single silanols per nm²; the site: 1; the bond: to *O (a back bond); the atom's end groups: F₃; the atom's bonds to the solid: 1; the earlier steps: 2 × HF)", "what_changes": "the etchant", "here": "H₂"}, {"series": "A molecule breaks one of a surface atom's bonds (the etchant: H₂; the proton's relay: none; the atom's end groups: F₃; the atom's bonds to the solid: 1; the earlier steps: 2 × HF; the kind of bond: one to the solid)", "what_changes": "the surface and its site", "here": "α-cristobalite SiO₂(101) with 4.9 single silanols per nm²; site 1; (*O)SiF₃; bond to *O (a back bond)"}, {"series": "A molecule breaks one of a surface atom's bonds (the etchant: H₂; the proton's relay: none; the surface: α-cristobalite SiO₂(101) with 4.9 single silanols per nm²; the site: 1; the atom's end groups at first: F; the kind of bond: one to the solid; the earlier steps' gas: HF)", "what_changes": "the number of earlier steps on that atom", "here": "2, (*O)SiF₃, bond to *O (a back bond)"}], "method": {"slab": "The slab was cut from the bulk crystal, with two sheets of tetrahedra. Its lowest layers are held at the bulk's places, and their cut bonds are capped with H. Its top was annealed with the learned potential PET-MAD-S 1.6, and r²SCAN+rVV10 then chose among several forms. For this record DFT relaxed all but the 40 held atoms of the slab's 115 (Si₃₂H₁₇O₆₃F₃), in a periodic cell of 12.86 by 12.86 Å at 99° (1.63 nm²) that is 25 Å high. The cell's sides and the held atoms' places were set beforehand, with our DFT code, another plane-wave PAW code.", "dft": "Plane-wave PAW DFT in VASP 6.6.1, with a cutoff of 500 eV, the Γ point alone, Gaussian smearing of 0.01 eV and a dipole correction. Each gas is one molecule in a box, at the same cutoff. The PAW datasets are VASP's F_GW_new, H_GW, O_GW_new and Si, whose projectors are applied in real space on slabs. Structures were converged on r²SCAN+rVV10's own forces, to 0.03 eV/Å unless a doubt says otherwise, by our optimiser, in which a learned potential only chooses the next point. Each energy is then a single point from a fresh start, with its total moment held at a whole number. Where a closed shell on a slab had orbitals that polarise easily, or a narrow gap, a start with opposed moments was tried too, and a triplet if that won, if the gap was narrow or, in r²SCAN+rVV10, if one atom had filled and empty levels close together. A molecule with a small gap was tried at other total moments. Other methods began from r²SCAN+rVV10's moments, and on a slab kept an open shell's total. The lowest state is given, and that search can miss a lower one. The values in HSE06-D3(BJ), rev-vdW-DF2 and RPBE are such single points on r²SCAN+rVV10's structures, and not those methods' own minima or saddles. RPBE has no dispersion term, so can put a state that dispersion binds, as it does a large adsorbed molecule, far too high. Short launches in RPBE start each run, seed its spins, and print the charges of r²SCAN+rVV10's orbitals, which they then hold still. Their energies and forces, of which VASP can warn, aren't used. HSE06's exact exchange is on VASP's coarser grid (PRECFOCK = Fast), which by an estimate puts about 1% of such cases off by 0.02 to 0.05 eV, or over 10% of a small value.", "search": "Paths were searched with the potential PET-MAD (PET-MAD-S 1.6, learned from r²SCAN without spin), with D3(BJ) added. From 1 choice of reacting atoms it relaxed 166 poses with the bonds half made, tried to climb from 16 of them to saddles, and drove the bonds from 16 other starts, and found 32 paths, repeats included. 4 of the lowest paths were then tried in DFT. The record gives one that runs downhill from the gas if there is one, and otherwise the lowest, preferring those without side reactions. Each saddle has a negative curvature in DFT, and was followed down on both sides. A lower path, or another reaction altogether, may exist. Any barrier between the gas and the path's start wasn't searched for in DFT. Beside those counts, a second search from 29 new starts, with another learned potential, offered DFT one further path. The lowest product was also sought by a second search, from new starts.", "clusters": "A value “on a cluster” is the slab's in HSE06-D3(BJ), plus the named method's less HSE06-D3(BJ)'s on H9F3O2Si3, which is cut from each structure around the reacting atoms, with H on its 6 cut bonds. A gas is its own cluster. Those runs are PySCF's, all-electron and scalar-relativistic (X2C), with density fitting and no counterpoise correction. The functionals are in x2c-TZVPPall with added diffuse functions, and the VV10 and rVV10 terms are evaluated on densities that were converged without them. CCSD(T) is on restricted Hartree–Fock orbitals in x2c-TZVPPall, with a frozen core, and without the empty natural orbitals that MP2 and HSE06 hardly fill. MP2 adds those orbitals and the step to x2c-QZVPPall with diffuse functions, without extrapolating. Whatever the cluster leaves out, such as most of a molecule's binding by dispersion, stays the hybrid's. As a test of the cut, the change from r²SCAN+rVV10 to HSE06-D3(BJ) in the barrier differs by 0.04 eV between cluster and slab, or 2% of that value. In six steps of deposition, ωB97M-V's values on a cluster lay a mean 0.07 eV (6%) from its values on the whole slab in our DFT code, mostly binding more, and 0.19 eV (25%) for one adsorption.", "zero_point_terms": "They are harmonic, from the vibrations of 8 atoms at and around the reacting bonds, with all the others held. DFT's are from central differences of 0.03 Å, which soften the turning of an X–H, so that a free H₂'s or HF's reads up to about 200i cm⁻¹. "}, "known_errors": ["Where 17 saddles from the same search were set against experiments, mostly for small molecules on silicon and metals, r²SCAN+rVV10's energy from the gas was off by 0.38 eV on average (70% of their mean size), and too low in 16. Against seven measured activation energies of eliminations from silanes, halodisilanes and germanes in the gas, r²SCAN+rVV10 with zero-point terms was off by 0.18 eV on average (8%), and missed our mark on the changes between like reactions (0.28 eV off, or about 100% of their mean size). On those molecules ωB97M-V (7%) and CCSD(T) (5%) met our marks. The highest step of one atom's removal didn't predict the measured activation energies of eight whole etches of Si and SiO₂, and missed our mark. Three of those, all by halogens or their atoms, had a stage for which no path to a stable product was found, and the other five were off by 0.8 eV on average (about 80%). These checks, and any counts of repeated searches, are from calculations in our DFT code, another code. The quickest 26 of 28 steps that were searched afresh in both codes had the same sort of outcome, though in one a search found only a part of the path. Their r²SCAN+rVV10 barriers and other energies differed by a mean 0.018 eV (under 2%), and by at most 0.05 eV but for two reaction energies (0.13 and 0.28 eV), whose searches probably found different products. The other 2 weren't compared.", "In a random 44 steps with a whole barrier, a harder search from another seed moved that by a mean 0.04 eV (3%), and lowered no highest saddle by over 0.05 eV, but in two it found only a barrier 0.3 or 0.5 eV (5 or 48%) higher. Of eight with a partial or stray path, it lowered one by 1.05 eV (75% of those barriers' mean). Of 11 with no barrier, it gave a saddle in one. ", "Energies are electronic ones, extrapolated to no smearing, with no zero-point, thermal or entropy terms and no spin–orbit coupling. They hold for this slab and coverage, and the slab's size wasn't varied for this case.", "A surface that earlier steps prepared may not be in its lowest form. "], "reacting_bonds": {"mechanism_searched": "The reacting Si atom gains H, and the O atom from which it parts gains H.", "site_and_mechanism": "directly", "bonds_to_form": ["Si81–H116", "O85–H117"], "bonds_to_break": ["H116–H117", "Si81–O85"]}, "outcome": "One saddle was found on the path.", "values": [{"quantity": "barrier", "definition": "The energy of the saddle less that of the path's start.", "eV": {"r²SCAN+rVV10": 2.23, "CCSD(T) on a cluster": 2.59, "HSE06-D3(BJ)": 2.29, "rev-vdW-DF2": 2.22, "RPBE": 2.67, "ωB97M-V on a cluster": 2.42}, "agreement": "The slab's 3 methods with dispersion span 0.07 eV, or 3% of r²SCAN+rVV10's value.", "zero_point_term_to_add_eV": {"r²SCAN+rVV10": 0.11}}, {"quantity": "saddle's energy from the gas", "definition": "The energy of the saddle less that of the reactants apart. It's negative where the saddle lies below the gas's level.", "eV": {"r²SCAN+rVV10": 2.16, "CCSD(T) on a cluster": 2.51, "HSE06-D3(BJ)": 2.21, "rev-vdW-DF2": 2.18, "RPBE": 2.77, "ωB97M-V on a cluster": 2.34}, "agreement": "The slab's 3 methods with dispersion agree on the sign, and span 0.05 eV, or 2% of r²SCAN+rVV10's value. RPBE, without dispersion, has the same sign as r²SCAN+rVV10.", "zero_point_term_to_add_eV": {"r²SCAN+rVV10": 0.15}}, {"quantity": "reverse barrier", "definition": "The energy of the saddle less that of the path's end.", "eV": {"r²SCAN+rVV10": 1.21, "CCSD(T) on a cluster": 1.51, "HSE06-D3(BJ)": 1.33, "rev-vdW-DF2": 1.3, "RPBE": 1.89, "ωB97M-V on a cluster": 1.39}, "agreement": "The slab's 3 methods with dispersion span 0.12 eV, or 10% of r²SCAN+rVV10's value.", "zero_point_term_to_add_eV": {"r²SCAN+rVV10": -0.07}}, {"quantity": "largest rise", "definition": "Each method's own largest rise from one state to a later one, between the reactants and the products, among the states that it calculated. In r²SCAN+rVV10 it's from the path's start to the saddle.", "eV": {"r²SCAN+rVV10": 2.23, "CCSD(T) on a cluster": 2.59, "HSE06-D3(BJ)": 2.29, "rev-vdW-DF2": 2.22, "RPBE": 2.77, "ωB97M-V on a cluster": 2.42}, "agreement": "The slab's 3 methods with dispersion span 0.07 eV, or 3% of r²SCAN+rVV10's value.", "zero_point_term_to_add_eV": {"r²SCAN+rVV10": 0.11}}, {"quantity": "adsorption energy", "definition": "The energy of the path's start less that of the reactants apart. It's negative where the gas binds, before it reacts. Only places near the reacting sites were searched.", "eV": {"r²SCAN+rVV10": -0.06, "CCSD(T) on a cluster": -0.08, "HSE06-D3(BJ)": -0.08, "rev-vdW-DF2": -0.05, "RPBE": 0.11, "ωB97M-V on a cluster": -0.08}, "agreement": "The slab's 3 methods with dispersion agree on the sign, and span 0.03 eV. RPBE, without dispersion, has the opposite sign to r²SCAN+rVV10.", "zero_point_term_to_add_eV": {"r²SCAN+rVV10": 0.04}}, {"quantity": "reaction energy", "definition": "The energy of the products apart less that of the reactants apart. It's negative where the step releases energy. The surface after was relaxed from this path's end, and may not be in its lowest form.", "eV": {"r²SCAN+rVV10": 1.21, "CCSD(T) on a cluster": 1.24, "HSE06-D3(BJ)": 1.11, "rev-vdW-DF2": 1.05, "RPBE": 0.64, "ωB97M-V on a cluster": 1.2}, "agreement": "The slab's 3 methods with dispersion agree on the sign, and span 0.16 eV, or 13% of r²SCAN+rVV10's value. RPBE, without dispersion, has the same sign as r²SCAN+rVV10.", "zero_point_term_to_add_eV": {"r²SCAN+rVV10": 0.21}}, {"quantity": "reaction energy before anything leaves", "definition": "The energy of the path's end less that of the reactants apart.", "eV": {"r²SCAN+rVV10": 0.95, "CCSD(T) on a cluster": 1.0, "HSE06-D3(BJ)": 0.88, "rev-vdW-DF2": 0.88, "RPBE": 0.89, "ωB97M-V on a cluster": 0.94}, "agreement": "The slab's 3 methods with dispersion agree on the sign, and span 0.07 eV, or 7% of r²SCAN+rVV10's value. RPBE, without dispersion, has the same sign as r²SCAN+rVV10.", "zero_point_term_to_add_eV": {"r²SCAN+rVV10": 0.22}}, {"quantity": "desorption energy of what leaves", "definition": "The energy of the products apart less that of the path's end. It includes the surface's relaxation afterwards, and no barrier to it was searched for.", "eV": {"r²SCAN+rVV10": 0.25, "CCSD(T) on a cluster": 0.23, "HSE06-D3(BJ)": 0.23, "rev-vdW-DF2": 0.18, "RPBE": -0.25, "ωB97M-V on a cluster": 0.25}, "agreement": "The slab's 3 methods with dispersion agree on the sign, and span 0.07 eV, or 28% of r²SCAN+rVV10's value. RPBE, without dispersion, has the opposite sign to r²SCAN+rVV10.", "zero_point_term_to_add_eV": {"r²SCAN+rVV10": -0.01}}], "rate_constants": {"about": "log₁₀ of rates in s⁻¹ over one saddle at one site, by harmonic transition-state theory. Each takes its method's energies, and r²SCAN+rVV10's quantum vibrations of the atoms that the zero-point terms cover, with those under 50 cm⁻¹ raised to that. The spread is that of the methods with dispersion. It isn't the whole error, since tunnelling, other paths, anharmonic motion and the other atoms' entropy are left out. None is given where a barrier is too low for the theory, or from a molecule that the method binds by under 3kT. They haven't been checked against measurements, and aren't rates of growth or etching.", "tables": [{"of": "From the gas over the saddle. It's for a free site and an ideal gas at 1 Torr, and holds while adsorbed molecules mostly desorb again. None is given where they would mostly fill the site. ", "rates": [{"celsius": 25, "log10_per_second": {"r²SCAN+rVV10": -35.5, "CCSD(T) on a cluster": -41.4, "HSE06-D3(BJ)": -36.3, "rev-vdW-DF2": -35.7, "RPBE": -45.8, "ωB97M-V on a cluster": -38.4}, "spread_in_decades": 5.9}, {"celsius": 250, "log10_per_second": {"r²SCAN+rVV10": -19.3, "CCSD(T) on a cluster": -22.7, "HSE06-D3(BJ)": -19.8, "rev-vdW-DF2": -19.5, "RPBE": -25.2, "ωB97M-V on a cluster": -21.0}, "spread_in_decades": 3.4}, {"celsius": 600, "log10_per_second": {"r²SCAN+rVV10": -10.8, "CCSD(T) on a cluster": -12.8, "HSE06-D3(BJ)": -11.0, "rev-vdW-DF2": -10.9, "RPBE": -14.3, "ωB97M-V on a cluster": -11.8}, "spread_in_decades": 2.0}]}, {"of": "Backwards from the path's end over the saddle. The molecule can desorb instead, so this doesn't rank gases by how readily they react. ", "rates": [{"celsius": 25, "log10_per_second": {"r²SCAN+rVV10": -8.3, "CCSD(T) on a cluster": -13.3, "HSE06-D3(BJ)": -10.3, "rev-vdW-DF2": -9.8, "RPBE": null, "ωB97M-V on a cluster": -11.4}, "spread_in_decades": 5.0}, {"celsius": 250, "log10_per_second": {"r²SCAN+rVV10": -0.3, "CCSD(T) on a cluster": -3.2, "HSE06-D3(BJ)": -1.4, "rev-vdW-DF2": -1.1, "RPBE": null, "ωB97M-V on a cluster": -2.0}, "spread_in_decades": 2.9}, {"celsius": 600, "log10_per_second": {"r²SCAN+rVV10": 4.0, "CCSD(T) on a cluster": null, "HSE06-D3(BJ)": null, "rev-vdW-DF2": null, "RPBE": null, "ωB97M-V on a cluster": 2.9}}]}]}, "notes": ["A separate search over sites and conformers found no product of this equation alone that lies more than 0.05 eV below this path's."], "states": {"about": "All of these are r²SCAN+rVV10's, unless a key names another method. An atom's number is its place in the cell, and a bonded neighbour is any atom within about 1.3 times the sum of the covalent radii, which at a saddle can be a mere contact. Energies count from the surface before the step, with any arriving gas far away. An imaginary wavenumber is from DFT's curvature along a direction that the optimiser's model gave, so its size is roughly a lower limit. Stiff vibrations are the harmonic ones above 1300 cm⁻¹, of the atoms around the reacting bonds alone. A slab's gap and edges are those of the whole thin slab at its k-points, surface states and underside included, so they aren't the material's own. Where a molecule has no bound empty level, its LUMO is a state of its box. The dipole is the whole cell's, and is positive where its positive end is on top. Bader's charges are from VASP's smooth valence density, in basins that critic2 found, and in tests lay up to 0.23 e from those of our DFT code (about 6% of Si's, and 10% of H's). ", "in_order": [{"state": "the surface before the step", "is": "a minimum", "lengths_Å": {"Si81–O85": 1.59}, "bonded_neighbours_Å": {"Si81": "F111 1.57, F114 1.57, F112 1.57, O85 1.59", "O85": "Si81 1.59, Si61 1.62"}, "bader_charges_e": {"Si81": 3.28, "O85": -1.62}, "gap_eV": {"r²SCAN+rVV10": 6.63, "HSE06-D3(BJ)": 7.73}, "band_edges_from_the_vacuum_eV": {"r²SCAN+rVV10": {"highest_filled": -8.26, "lowest_empty": -1.62}, "HSE06-D3(BJ)": {"highest_filled": -9.2, "lowest_empty": -1.47}}, "dipole_e_Å": -0.17, "angles_deg": {"Si81–O85–Si61": 147}}, {"state": "the arriving gas", "is": "a molecule of H₂", "lengths_Å": {"H116–H117": 0.74}, "stiff_vibrations_per_cm": [4388], "bonded_neighbours_Å": {"H116": "H117 0.74", "H117": "H116 0.74"}, "bader_charges_e": {"H116": 0.0, "H117": 0.0}, "homo_lumo_gap_eV": {"r²SCAN+rVV10": 10.86, "HSE06-D3(BJ)": 11.46}}, {"state": "the path's start", "is": "a minimum", "energy_eV": -0.06, "lengths_Å": {"Si81–H116": 3.3, "O85–H117": 3.45, "H116–H117": 0.75, "Si81–O85": 1.59}, "stiff_vibrations_per_cm": [4351], "bonded_neighbours_Å": {"Si81": "F114 1.57, F112 1.57, F111 1.57, O85 1.59", "O85": "Si81 1.59, Si61 1.62", "H116": "H117 0.75", "H117": "H116 0.75"}, "bader_charges_e": {"Si81": 3.28, "O85": -1.62, "H116": 0.04, "H117": -0.03, "sum over the atoms from the gas": 0.01}, "gap_eV": {"r²SCAN+rVV10": 6.57, "HSE06-D3(BJ)": 7.7}, "dipole_e_Å": -0.24}, {"state": "the saddle", "is": "a saddle", "energy_eV": 2.16, "lengths_Å": {"Si81–H116": 1.65, "O85–H117": 1.22, "H116–H117": 1.03, "Si81–O85": 1.93}, "angles_deg": {"H117–H116–Si81": 80, "O85–Si81–H116": 72, "H116–H117–O85": 142, "Si81–O85–H117": 65}, "imaginary_wavenumber_per_cm": 1106, "stiff_vibrations_per_cm": [1843, 1934], "bonded_neighbours_Å": {"Si81": "F112 1.60, F111 1.61, F114 1.65, H116 1.65, H117 1.79, O78 1.93, O85 1.93", "O85": "H117 1.22, Si61 1.62, Si81 1.93", "H116": "Si81 1.65", "H117": "O85 1.22, Si81 1.79"}, "bader_charges_e": {"Si81": 3.25, "O85": -1.51, "H116": -0.52, "H117": 0.47}, "gap_eV": {"r²SCAN+rVV10": 6.64, "HSE06-D3(BJ)": 7.71}, "dipole_e_Å": -0.68, "other_bonds_since_the_reactants": "O78–Si81 formed"}, {"state": "the path's end", "is": "a minimum", "energy_eV": 0.95, "lengths_Å": {"Si81–H116": 1.45, "O85–H117": 0.96, "H116–H117": 2.44, "Si81–O85": 3.29}, "stiff_vibrations_per_cm": [2389, 3778], "bonded_neighbours_Å": {"Si81": "H116 1.45, F111 1.56, F112 1.57, F114 1.60", "O85": "H117 0.96, Si61 1.62", "H116": "Si81 1.45", "H117": "O85 0.96"}, "bader_charges_e": {"Si81": 3.12, "O85": -1.46, "H116": -0.61, "H117": 0.67}, "gap_eV": {"r²SCAN+rVV10": 6.64, "HSE06-D3(BJ)": 7.75}, "dipole_e_Å": -0.19}, {"state": "the surface after the step", "is": "a minimum", "lengths_Å": {"O85–H117": 0.98}, "stiff_vibrations_per_cm": [3510], "bonded_neighbours_Å": {"O85": "H117 0.98, Si61 1.62", "H117": "O85 0.98"}, "bader_charges_e": {"O85": -1.5, "H117": 0.7}, "gap_eV": {"r²SCAN+rVV10": 6.71, "HSE06-D3(BJ)": 7.81}, "band_edges_from_the_vacuum_eV": {"r²SCAN+rVV10": {"highest_filled": -8.35, "lowest_empty": -1.64}, "HSE06-D3(BJ)": {"highest_filled": -9.28, "lowest_empty": -1.47}}, "dipole_e_Å": -0.25}, {"state": "the leaving gas", "is": "a molecule of SiHF₃", "lengths_Å": {"Si81–H116": 1.46}, "stiff_vibrations_per_cm": [2353], "bonded_neighbours_Å": {"Si81": "H116 1.46, F114 1.57, F112 1.57, F111 1.57", "H116": "Si81 1.46"}, "bader_charges_e": {"Si81": 3.13, "H116": -0.63}, "homo_lumo_gap_eV": {"r²SCAN+rVV10": 9.83, "HSE06-D3(BJ)": 10.44}}]}, "structures": {"about": "Positions in Å of the reacting groups and the atoms that hold them, with the vacuum along +z. The minima and saddles are r²SCAN+rVV10's. The slab is periodic in its plane, so two bonded atoms may be printed a cell apart.", "the path's start": "Si61 7.40 14.26 11.84; O78 3.48 12.93 12.52; Si81 5.69 13.77 14.37; O85 6.29 13.74 12.90; F111 4.48 14.77 14.52; F112 6.78 14.25 15.39; F114 5.20 12.35 14.79; H116 8.00 11.58 15.24; H117 8.50 11.86 14.77", "the saddle": "Si61 7.28 14.24 11.91; O78 3.79 12.85 12.39; Si81 4.61 13.41 14.04; O85 6.18 13.63 12.93; F111 3.99 14.87 13.77; F112 5.48 13.76 15.34; F114 3.31 12.76 14.81; H116 5.34 11.94 13.92; H117 6.01 12.51 13.38", "the path's end": "Si61 7.46 14.12 11.84; O78 3.49 13.09 12.55; Si81 4.38 13.55 15.44; O85 6.51 13.39 12.94; F111 4.60 14.92 14.72; F112 4.83 13.72 16.94; F114 2.81 13.27 15.48; H116 5.05 12.40 14.86; H117 6.75 12.46 13.10"}, "run_times": ["search for the lowest product with the learned potential PET-MAD and D3(BJ), 3 runs (113 to 117 atoms): 474 to 752 s each on 16 vCPUs (AMD EPYC).", "relaxations with the learned potential PET-MAD and D3(BJ) (115 atoms): 637 s on 8 vCPUs (AMD EPYC).", "search for the step's paths with the learned potential PET-MAD and D3(BJ) (117 atoms): 4,366 s on 16 vCPUs (AMD EPYC).", "starts for a second search with the learned potential PET-MAD and D3(BJ) (117 atoms): 562 s on 8 vCPUs (AMD EPYC).", "searches for saddles and their ends with a learned potential, and not DFT (117 atoms): 52 s on one shared H100.", "single points on a second search's paths with the learned potential PET-MAD and D3(BJ) (117 atoms): 133 s on 4 vCPUs (AMD EPYC).", "first guesses at the step's saddles with the learned potential PET-MAD and D3(BJ) (117 atoms): 678 s on 16 vCPUs (AMD EPYC).", "relaxations with a learned potential, and not DFT (112 atoms): 19 s on one shared H100.", "checks of the proposed structures with the learned potential PET-MAD and D3(BJ) (117 atoms): 32 s on 8 vCPUs (Intel Xeon).", "single points of a molecule or a capped cluster in HSE06-D3(BJ), ωB97M-V, r²SCAN+rVV10, in a triple-zeta basis, in PySCF, 7 runs (2 to 17 atoms): 5 to 115 s each on 8 vCPUs (AMD EPYC).", "CCSD(T) of a molecule or a capped cluster in a triple-zeta basis, with MP2 in a quadruple-zeta one, in PySCF, 4 runs (15 to 17 atoms): 318 to 572 s each on 16 vCPUs (AMD EPYC, Intel Xeon).", "CCSD(T) of a molecule or a capped cluster in a triple-zeta basis, with MP2 in a quadruple-zeta one, in PySCF, 3 runs (2 to 12 atoms): 5 to 49 s each on 8 vCPUs (AMD EPYC)."]}